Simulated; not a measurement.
{"formula": "Bi2Te3", "space_group": "C2/m", "property": "phonon-limited carrier mobility", "of": {"carriers": "electrons"}, "method": {"name": "An attempt at the Boltzmann equation with all phonons and electron–phonon matrix elements in PBEsol at the structure given", "program": "ABINIT 10.8.3"}, "notes": ["The remaining notes are on the crystal's structure and ground state.", "Without spin–orbit coupling, the gap in r²SCAN+rVV10 of a compound of Pb, Bi or Po can be far wider than the real one, as it is in PbTe and Bi₂Te₃.", "With spin–orbit coupling a gap in r²SCAN+rVV10 is usually too narrow, so it needn't be nearer the real one than the gap without."], "caution": "Some of these results are doubtful; see the notes after them.", "values": {"drift_mobility_300K_cm2_per_V_s": null}, "structure": {"cell": {"a": 15.744, "b": 4.322, "c": 10.213, "beta": 94.43}, "sites": [["Bi", "4i", 0.0222, 0, 0.2892], ["Bi", "4i", 0.232, 0, 0.6937], ["Te", "4i", 0.1734, 0, 0.1362], ["Te", "4i", 0.3641, 0, 0.5046], ["Te", "4i", 0.4287, 0, 0.1385]], "relaxed_in": "r²SCAN+rVV10", "starting_structure": "a calculated one from the Materials Cloud three-dimensional crystals database, as copied in the data set Massive Atomic Diversity"}, "ground_state": {"method": "r²SCAN+rVV10", "program": "our DFT code", "energy_above_hull_meV_per_atom": 66, "magnetic_order": "none"}, "notes_on_the_results": {"notes": ["No value is given, since we calculate the scattering in PBEsol, in which this crystal's valence and conduction bands overlap or lie under 0.1 eV apart, or else meet once spin–orbit coupling is added.", "The remaining notes are on the crystal's structure and ground state.", "The crystal lies 66 meV per atom above another structure of this formula, a measured one (COD 9012064) in space group R-3m."], "on_the_method": {"known_error": "It leaves out defects, dopants, polarons and two-phonon scattering, and our tests, in which ten mobilities came out 0.7 to 3.2 times those measured, had no run that failed a check, as this one did."}}, "run_times": {"this_property": ["ABINIT, PBEsol search for band valleys with its ground state (10 atoms): 5.9 min on 32 vCPUs (AMD EPYC)."]}}